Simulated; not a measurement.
{"formula": "Ca4Ir", "space_group": "I4_1/amd", "property": "surface energy and work function", "of": {"face": "(1 1 0)", "termination": "2 Ca, with Ir at 1.94 Å beneath it as cut"}, "method": {"name": "r²SCAN on a slab", "program": "dft", "known_error": "In our r²SCAN tests, work functions were 0.2 eV too low on average and up to 0.7 (37 faces of 16 crystals), and five elements' mean surface energies within 21% of measurement; compounds' are untested."}, "notes": ["The surface stress is rough: in our test on one face of a metal, it went from 0.8 to 1.9 N/m with the mesh and the thickness.", "The cut isn't flat, but goes round some atoms.", "The cut breaks 11.4 Ca–Ca (3.28 to 3.56 Å) and 7.6 Ca–Ir (3.15 Å) bonds per nm², for the two new faces together.", "The slab is bare and stoichiometric. A learned potential (PET-OMat) chose its cut and starting positions, from which r²SCAN relaxed it. A reconstruction may have been missed, and no other thickness was tried.", "The values leave out spin–orbit coupling."], "caution": "Some of these results are doubtful; see the notes after them.", "values": {"surface_energy_J_per_m2": 0.74, "work_function_eV": 2.73, "tensile_surface_stress_averaged_over_directions_N_per_m": 0.3, "outer_atoms_move_out_from_slab_middle_A": {"Ca": -0.48}}, "structure": {"origin_choice": 2, "cell": {"a": 9.048, "c": 8.205}, "sites": [["Ca", "16h", 0, 0.0531, 0.1914], ["Ir", "4a", 0, 0.75, 0.125]], "relaxed_in": "r²SCAN", "starting_structure": "a calculated one, made by putting other elements into a structure from the Materials Project or the Crystallography Open Database and relaxing it with the learned potential PET-OMat", "slab": {"atoms": 20, "thickness_A": 12.8, "surface_cell": {"a": 7.6, "b": 7.6, "gamma": 114.7}}}, "ground_state": {"method": "r²SCAN", "program": "dft", "energy_above_hull_meV_per_atom": 0, "magnetic_order": "none"}, "notes_on_the_results": {"notes": ["Relaxing moves Ca atoms by up to 1.3 Å, so the values are of a face that has rearranged, and may no longer end as it was cut.", "Another cut of this face gives 0.74 J/m²."]}, "run_times": {"this_property": ["The learned potential PET-OMat, first guess at the structure, which DFT may not use (10 atoms): 8 s on 4 vCPUs (AMD EPYC).", "The learned potential PET-OMat, screening and relaxations of candidate slabs, 3 runs (at most 112 atoms): from 26 s (1 face) to 4.0 min (13 faces) on 16 vCPUs (AMD EPYC), summing to 5.6 min.", "r²SCAN relaxation in a fixed cell, 4 runs (cell with vacuum): from 47 s (20 atoms, 25 k-points, 4 steps) to 81 s (30 atoms, 16 k-points, 5 steps) on 16 vCPUs (Intel Xeon), summing to 4.1 min.", "r²SCAN single point, 7 runs: from 32 s (10 atoms, 704 k-points) to 1.7 min (30 atoms, 36 k-points, cell with vacuum) on 16 vCPUs (Intel Xeon), summing to 7.0 min.", "Together these used 4.5 vCPU-hours.", "These runs were for 4 cuts of its faces together."]}}